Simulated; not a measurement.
{"material": "amorphous SiO₂/largely crystalline HfO₂ with an oxide layer of 75% Ho and 25% Ce", "family": "dipole layers between amorphous silica and largely crystalline hafnia", "design": {"dopant": "Ho", "codopant": "Ce", "share": 25}, "added_cations_1e14_per_cm2": {"Ce": 1.81, "Ho": 5.44}, "method": "Learned potentials made this structure. NEP89 quenched the two films, and PET-MAD relaxed them, and then, with every mass set to 25 u, melted the middle of the stack at 5000 K, held it at 3200 K for 4.5 ps, cooled it to 1400 K in 9 ps and then to 100 K, and relaxed it. r²SCAN in our DFT code at 500 eV (PAW, Γ point, dipole correction) then relaxed it for up to 12 steps, towards 0.12 eV/Å. Atoms tagged 0 stayed where the potentials put them, and those tagged 2 moved as one body. The undoped stacks' and crystalline oxides' values were calculated beforehand in our DFT code, with the same PAW files. A threshold shift is the vacuum step of a blank, which is the same stack with a layer of HfO₂, less this stack's. The learned potential is poor for open 4f shells, so it melted Y in place of Ho, and only the DFT relaxation tells the two apart. There Ho is trivalent, with its 4f electrons held in the core, so their levels are left out of the gap.", "check_against_measurements": "This method missed its check: for six elements, differences between mean shifts were 0.32 V off, where 0.25 was allowed and predicting no change gives 0.44. That supports a large change's direction, and not its size. The other quantities are unchecked. No measured shift was compared for Ce. No measured shift was compared for Ho.", "limits": "There is no silicon channel, gate metal or fixed charge, and the layer was put at the interface by hand. The potentials have no explicit long-range electrostatics. PET-MAD's energies favour large dipoles more than r²SCAN's do, so it probably exaggerates differences between layers. The slab's free faces can set its gap. The melt's height is fixed by an assumed volume for each oxide, which the added thickness mostly repeats.", "note": "This is one small glass. Its step scatters from glass to glass by 0.6 to 1.2 V, depending on the layer, so only the mean of many is a prediction. A state's shares are as our DFT code divides it among the atoms, and another division would give other shares.", "caution": "Some of these results are doubtful; see the notes after them.", "zero_of_the_shifts": "The blank only adds HfO₂ to HfO₂, which should shift nothing, yet its vacuum step lies 0.26 ± 0.05 V from that of the stack with no layer, for an unknown cause. So the zero of these shifts is unsure by about that much, and those from the blank were mostly more negative than the measured ones.", "threshold_shift_of_all_cells_V": {"mean": -0.411, "standard_error": 0.067, "cells": 126, "mean_from_the_stack_with_no_layer": -0.133}, "r2SCAN": {"vacuum_step_hafnia_less_silica_eV": -0.51, "slab_gap_eV": 1.364, "highest_filled_state_shares": {"O": 0.95, "Si": 0.0, "Hf": 0.04, "Ho": 0.0, "Ce": 0.01}, "lowest_empty_state_shares": {"O": 0.06, "Si": 0.0, "Hf": 0.0, "Ho": 0.0, "Ce": 0.94}, "threshold_shift_V": -0.908, "largest_force_left_eV_per_angstrom": 0.44, "dopants": {"Ce": {"effective_coordination_number": 5.37, "oxygen_bond_angstrom": 2.273, "share_of_its_oxygens_on_Si": 0.42, "share_of_its_oxygens_on_Hf": 0.58}, "Ho": {"effective_coordination_number": 5.56, "oxygen_bond_angstrom": 2.242, "share_of_its_oxygens_on_Si": 0.52, "share_of_its_oxygens_on_Hf": 0.63}}, "Si_O_Si_bridges": 39, "oxygens_on_one_Si": 19, "O_O_bonds": 0}, "structure_from_the_learned_potentials": {"cell_angstrom": [10.5, 10.5, 29.0], "elements": "O O O O O O Si O O O O O Si Si O O Si O O Si O O Si Si O O O Si O Si Si O O O O O Si O O O Si O O Si Si Si O Si Si Si Si Si O O Si Si O O O O O Si O O Si O O O O O O O Hf O Hf Hf O Hf Hf Hf O Hf O O O O O O O Hf Hf O Hf Hf O O O O Hf O O O Hf O O O O Hf O O O O O Hf O O O Hf Hf Hf O Hf O O O Hf Hf O O O O O O O O O O Hf Hf O O O Hf O O O O O Ho O Ce O O O Ho O Ho Ho Ho O Ho Ce O O O", "tags": "110111010000111101000011111101010110011010100010111110011111100110000001211121212222122121212111212211212112111221112111122221221122122221211122111111111111111111111", "positions_angstrom": [[5.048, 8.264, 15.891], [0.162, 8.978, 11.568], [5.738, 10.232, 6.156], [2.402, 5.102, 12.194], [8.907, 5.569, 12.832], [4.362, 0.775, 10.456], [6.43, 6.566, 7.385], [9.969, 5.847, 15.3], [1.25, 0.537, 7.27], [0.655, 1.933, 5.149], [3.642, 8.702, 6.595], [6.142, 5.999, 8.906], [3.691, 9.04, 16.361], [5.179, 6.897, 9.892], [10.062, 1.309, 8.938], [3.511, 10.286, 15.277], [0.728, 7.141, 7.786], [2.218, 1.805, 9.359], [9.621, 7.134, 5.239], [8.644, 1.46, 8.124], [10.139, 5.967, 7.543], [3.02, 0.403, 5.477], [3.224, 6.439, 12.129], [9.387, 9.162, 12.623], [8.001, 9.101, 11.814], [9.474, 0.119, 13.339], [7.444, 6.486, 15.051], [9.254, 3.935, 12.842], [0.461, 9.756, 5.044], [6.442, 8.658, 11.974], [0.999, 1.764, 8.306], [4.491, 6.16, 11.132], [2.16, 6.698, 7.133], [0.897, 7.498, 9.369], [6.613, 3.964, 11.248], [4.944, 6.432, 6.67], [1.363, 0.512, 5.653], [7.778, 2.426, 9.14], [5.459, 9.941, 12.38], [7.773, 0.113, 7.898], [3.204, 0.477, 9.411], [8.379, 9.39, 5.727], [3.536, 9.538, 17.942], [7.14, 9.61, 6.784], [4.124, 10.233, 6.534], [3.674, 7.267, 7.305], [6.982, 9.792, 18.439], [10.28, 2.947, 6.134], [8.848, 6.419, 14.218], [6.63, 1.472, 16.476], [1.358, 8.512, 10.533], [7.582, 2.826, 10.719], [9.072, 3.161, 11.389], [0.056, 8.493, 7.19], [9.87, 8.713, 5.738], [5.318, 0.937, 11.738], [9.4, 7.971, 13.814], [2.393, 7.79, 11.557], [7.965, 0.584, 16.198], [10.435, 4.267, 17.767], [5.99, 2.634, 15.584], [9.252, 5.818, 6.187], [8.962, 2.128, 6.672], [5.979, 8.173, 10.488], [0.237, 0.715, 14.239], [9.746, 4.379, 5.543], [3.961, 7.389, 8.901], [6.796, 8.162, 7.448], [7.65, 5.815, 6.592], [4.055, 0.388, 8.028], [0.745, 3.134, 7.45], [2.212, 9.767, 9.893], [5.262, 6.691, 22.426], [6.974, 4.565, 18.174], [5.221, 0.39, 18.708], [0.555, 3.886, 15.517], [5.261, 2.807, 23.899], [7.097, 8.352, 19.869], [3.512, 4.103, 23.529], [5.36, 6.552, 14.659], [1.762, 2.807, 23.902], [7.013, 9.354, 23.527], [0.012, 0.324, 22.141], [7.012, 2.853, 21.945], [8.936, 9.431, 19.981], [5.264, 8.059, 23.897], [5.262, 10.499, 23.951], [6.8, 1.917, 18.11], [3.51, 2.852, 21.944], [1.867, 5.521, 18.338], [3.512, 9.353, 23.527], [0.355, 9.591, 18.015], [7.01, 4.103, 23.529], [10.456, 3.115, 19.741], [4.789, 4.74, 14.054], [8.818, 4.291, 19.877], [3.512, 0.325, 22.137], [5.504, 0.302, 16.663], [8.76, 6.689, 22.427], [0.015, 8.104, 21.941], [3.504, 1.607, 18.347], [2.338, 3.133, 14.882], [0.012, 9.351, 23.528], [1.817, 1.673, 20.331], [3.513, 5.576, 22.14], [1.961, 5.091, 16.388], [5.293, 1.708, 20.277], [1.761, 6.689, 22.425], [1.492, 0.938, 13.157], [8.256, 3.332, 13.931], [6.732, 7.192, 18.225], [8.762, 8.058, 23.898], [8.761, 10.5, 23.956], [7.077, 3.207, 19.782], [1.731, 4.168, 19.854], [3.469, 6.842, 18.38], [0.013, 2.851, 21.947], [1.8, 0.45, 18.692], [0.092, 8.274, 19.779], [3.56, 3.052, 19.849], [8.725, 1.775, 20.183], [5.263, 1.44, 22.426], [3.513, 8.102, 21.942], [1.762, 5.249, 23.952], [5.261, 5.249, 23.954], [5.264, 5.711, 18.549], [1.762, 1.439, 22.429], [8.763, 2.808, 23.902], [1.858, 9.474, 20.058], [5.302, 4.226, 20.074], [8.758, 5.249, 23.955], [7.01, 5.575, 22.139], [1.767, 6.923, 20.325], [7.015, 8.104, 21.941], [1.761, 8.057, 23.896], [7.014, 0.327, 22.139], [1.763, 10.498, 23.954], [3.49, 8.181, 19.872], [0.011, 4.103, 23.531], [5.135, 9.427, 20.065], [5.258, 6.928, 20.311], [8.769, 6.971, 20.14], [8.764, 1.44, 22.43], [0.01, 5.575, 22.141], [6.278, 7.61, 13.136], [0.253, 1.7, 18.328], [3.677, 4.269, 18.207], [6.836, 1.478, 11.46], [6.217, 3.332, 13.346], [0.757, 9.8, 14.902], [2.659, 9.434, 13.675], [8.848, 7.985, 17.0], [3.651, 7.185, 13.533], [0.281, 3.798, 13.395], [7.072, 8.917, 16.406], [0.356, 6.909, 18.202], [4.026, 3.841, 16.036], [8.952, 0.41, 18.353], [2.378, 3.041, 12.796], [10.498, 1.888, 15.304], [0.319, 8.046, 16.19], [8.721, 5.847, 18.036], [2.475, 8.101, 15.886], [5.087, 5.682, 16.477], [4.52, 1.93, 12.737]]}, "structure_after_r2SCAN": {"cell_angstrom": [10.5, 10.5, 29.0], "elements": "O O O O O O Si O O O O O Si Si O O Si O O Si O O Si Si O O O Si O Si Si O O O O O Si O O O Si O O Si Si Si O Si Si Si Si Si O O Si Si O O O O O Si O O Si O O O O O O O Hf O Hf Hf O Hf Hf Hf O Hf O O O O O O O Hf Hf O Hf Hf O O O O Hf O O O Hf O O O O Hf O O O O O Hf O O O Hf Hf Hf O Hf O O O Hf Hf O O O O O O O O O O Hf Hf O O O Hf O O O O O Ho O Ce O O O Ho O Ho Ho Ho O Ho Ce O O O", "tags": "110111010000111101000011111101010110011010100010111110011111100110000001211121212222122121212111212211212112111221112111122221221122122221211122111111111111111111111", "positions_angstrom": [[5.487, 8.179, 15.577], [0.237, 8.963, 11.411], [5.738, 10.232, 6.156], [2.511, 5.024, 12.197], [9.215, 5.451, 12.754], [4.37, 0.631, 10.479], [6.43, 6.566, 7.385], [10.32, 5.784, 15.183], [1.25, 0.537, 7.27], [0.655, 1.933, 5.149], [3.642, 8.702, 6.595], [6.142, 5.999, 8.906], [4.441, 9.324, 16.161], [5.2, 6.914, 9.866], [10.061, 1.303, 8.932], [3.977, 10.521, 15.076], [0.728, 7.141, 7.786], [2.217, 1.752, 9.375], [9.621, 7.134, 5.239], [8.644, 1.46, 8.124], [10.139, 5.967, 7.543], [3.02, 0.403, 5.477], [3.31, 6.371, 12.116], [9.547, 9.114, 12.516], [8.128, 9.086, 11.751], [9.696, 0.059, 13.244], [7.786, 6.512, 14.918], [9.455, 3.805, 12.779], [0.461, 9.756, 5.044], [6.592, 8.587, 11.871], [0.999, 1.764, 8.306], [4.552, 6.135, 11.091], [2.16, 6.698, 7.133], [0.945, 7.413, 9.367], [6.721, 3.923, 11.229], [4.944, 6.432, 6.67], [1.363, 0.512, 5.653], [7.787, 2.467, 9.076], [5.618, 9.856, 12.365], [7.773, 0.113, 7.898], [3.216, 0.428, 9.406], [8.379, 9.39, 5.727], [4.129, 9.388, 17.843], [7.14, 9.61, 6.784], [4.124, 10.233, 6.534], [3.674, 7.267, 7.305], [7.523, 9.592, 18.251], [10.28, 2.947, 6.134], [9.185, 6.358, 14.1], [6.95, 1.163, 16.234], [1.456, 8.435, 10.497], [7.67, 2.794, 10.665], [9.168, 3.056, 11.328], [0.056, 8.493, 7.19], [9.87, 8.713, 5.738], [5.423, 0.836, 11.678], [9.644, 7.894, 13.634], [2.459, 7.725, 11.568], [8.27, 0.287, 15.911], [10.744, 3.895, 17.448], [6.187, 2.278, 15.381], [9.252, 5.818, 6.187], [8.962, 2.128, 6.672], [6.029, 8.203, 10.393], [0.493, 0.567, 14.129], [9.746, 4.379, 5.543], [3.961, 7.389, 8.901], [6.796, 8.162, 7.448], [7.65, 5.815, 6.592], [4.055, 0.388, 8.028], [0.745, 3.134, 7.45], [2.274, 9.673, 9.814], [5.855, 6.421, 22.198], [7.543, 4.311, 17.951], [5.784, 0.141, 18.618], [0.883, 3.735, 15.407], [5.854, 2.537, 23.671], [7.696, 8.125, 19.648], [4.105, 3.833, 23.301], [5.643, 6.436, 14.483], [2.355, 2.538, 23.674], [7.606, 9.084, 23.299], [0.605, 0.054, 21.913], [7.605, 2.584, 21.717], [9.536, 9.19, 19.712], [5.858, 7.79, 23.669], [5.855, 10.23, 23.723], [7.148, 1.661, 17.821], [4.103, 2.583, 21.716], [2.501, 5.388, 18.221], [4.105, 9.084, 23.299], [1.035, 9.297, 17.839], [7.603, 3.834, 23.301], [10.963, 2.791, 19.492], [5.033, 4.596, 13.914], [9.371, 4.026, 19.678], [4.105, 0.056, 21.91], [5.864, -0.108, 16.492], [9.353, 6.42, 22.199], [0.608, 7.834, 21.713], [4.082, 1.415, 18.157], [2.627, 3.012, 14.759], [0.605, 9.081, 23.3], [2.395, 1.435, 20.122], [4.106, 5.306, 21.912], [2.349, 5.013, 16.251], [5.874, 1.483, 20.097], [2.355, 6.42, 22.197], [1.756, 0.814, 13.064], [8.443, 3.274, 13.894], [7.33, 6.979, 17.967], [9.356, 7.789, 23.67], [9.355, 10.23, 23.728], [7.632, 2.917, 19.536], [2.226, 3.898, 19.565], [4.071, 6.667, 18.155], [0.606, 2.581, 21.719], [2.4, 0.2, 18.522], [0.678, 8.042, 19.576], [4.104, 2.834, 19.633], [9.259, 1.483, 19.843], [5.856, 1.17, 22.199], [4.106, 7.833, 21.714], [2.355, 4.979, 23.724], [5.855, 4.98, 23.726], [5.851, 5.476, 18.316], [2.355, 1.17, 22.201], [9.356, 2.539, 23.674], [2.443, 9.228, 19.914], [5.869, 3.973, 19.83], [9.351, 4.979, 23.727], [7.604, 5.306, 21.912], [2.378, 6.656, 20.074], [7.609, 7.834, 21.714], [2.355, 7.788, 23.668], [7.608, 0.058, 21.911], [2.356, 10.229, 23.727], [4.095, 7.976, 19.668], [0.604, 3.834, 23.303], [5.744, 9.189, 19.962], [5.859, 6.68, 20.068], [9.333, 6.716, 19.917], [9.357, 1.171, 22.202], [0.603, 5.306, 21.913], [6.474, 7.409, 12.899], [0.826, 1.375, 18.099], [4.206, 4.101, 18.013], [6.917, 1.406, 11.346], [6.422, 3.164, 13.263], [1.029, 9.622, 14.734], [3.014, 9.419, 13.667], [9.491, 8.111, 16.845], [3.82, 7.073, 13.508], [0.485, 3.573, 13.287], [7.582, 8.59, 16.213], [0.859, 6.628, 18.022], [4.368, 3.674, 15.855], [9.574, 0.005, 17.939], [2.597, 2.934, 12.692], [10.793, 1.715, 15.228], [0.935, 7.822, 16.088], [9.281, 5.574, 17.875], [3.056, 8.436, 15.741], [5.566, 5.474, 16.274], [4.665, 1.852, 12.671]]}, "notes_on_the_results": {"known_limit": "Where our DFT code holds a lanthanide's 4f shell in the core, it uses pslibrary's PAW files with an added f projector. That projector was set by agreement with VASP, so a repeat in VASP isn't wholly independent. "}, "run_times": ["melt and quench of 2 cells with the learned potential PET-MAD, 64 runs (165 atoms): 2,097 to 5,542 s each on 4 vCPUs (AMD EPYC, Intel Xeon).", "r²SCAN relaxation in our DFT code, 128 runs (165 atoms): 341 to 6,477 s each on 16 vCPUs (AMD EPYC, Intel Xeon).", "HSE06 single point in our DFT code, 4 runs (165 atoms): 601 to 777 s each on 16 vCPUs (AMD EPYC)."]}